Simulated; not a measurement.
{"formula": "CrGa", "space_group": "R-3m", "property": "surface energy and work function", "of": {"face": "(0 2 -2 1)", "terminations": ["2 Ga, with 2 Cr at 0.15 Å beneath it as cut", "2 Ga, with 2 Cr at 0.61 Å beneath it as cut"]}, "method": {"name": "r²SCAN on a slab", "program": "dft", "known_error": "In our r²SCAN tests on four faces of Fe and Ni, work functions were 0.25 to 1.0 eV too low, and Fe's mean surface energy matched measurement; other magnets' are untested."}, "notes": ["The slab was started in the crystal's magnetic order, and no other was tried at the face.", "The surface stress is rough: in our test on one face of a metal, it went from 0.8 to 1.9 N/m with the mesh and the thickness.", "The moments are sizes, for each element's outermost atoms, however deep those lie. Each is within a sphere whose radius is about 0.4 of its atom's shortest bond, so a change in that bond at the face changes the value by that alone.", "The slab's two sides differ, so its energy and stress are their means, and any pair of numbers is in the order of the terminations.", "The slab is bare and stoichiometric. A learned potential (PET-OMat) chose its cut and starting positions, from which r²SCAN relaxed it, with its middle held. A reconstruction may have been missed, and no other thickness was tried.", "The remaining notes are on the crystal's structure and ground state.", "A real form can lie above another if it is made at high pressure or temperature. DFT can also misrank two forms, as r²SCAN puts rutile above anatase, and hcp Co above bcc.", "r²SCAN puts the magnetic metals Cr, Fe and Co too low in energy beside many of their compounds, so one that has been made can seem unstable, most of all where that element is among its competing phases.", "r²SCAN can give a metal moments that are too large, or that the real one lacks, and can choose the wrong order.", "r²SCAN's large moments on Cr made several metals' volumes over 5% too large in our tests."], "structure": {"cell": {"a": 12.985, "c": 7.963}, "sites": [["Cr", "3a", 0, 0, 0], ["Cr", "18h", 0.0744, 0.9256, 0.2527], ["Cr", "18h", 0.1196, 0.8804, 0.5779], ["Ga", "3b", 0, 0, 0.5], ["Ga", "18f", 0.3814, 0, 0], ["Ga", "18h", 0.115, 0.885, 0.9229]], "relaxed_in": "r²SCAN", "starting_structure": "a calculated one from the Materials Project", "slab": {"atoms": 78, "thickness_A": 13.8, "surface_cell": {"a": 9.19, "b": 9.19, "gamma": 90.1}}}, "values": {"mean_surface_energy_J_per_m2": 1.49, "work_function_eV": [4.11, 4.56], "mean_tensile_surface_stress_averaged_over_directions_N_per_m": 0.4, "outer_atoms_move_out_from_slab_middle_A": [{"Ga": -0.35}, {"Ga": -0.01}], "moment_within_spheres_of_topmost_atoms_μB": [{"Cr": 3.41}, {"Cr": 3.58}], "their_moment_within_spheres_in_the_crystal_μB": [{"Cr": 2.95}, {"Cr": 3.03}]}, "ground_state": {"method": "r²SCAN", "program": "dft", "energy_above_hull_meV_per_atom": 59, "magnetic_order": "ferrimagnetic"}, "notes_on_the_results": {"notes": ["The cut breaks 28.4 Cr–Ga (2.58 to 2.78 Å), 19.0 Ga–Ga (2.86 to 3.27 Å) and 11.9 Cr–Cr (2.62 to 2.96 Å) bonds per nm², for the two new faces together.", "Another cut of this face gives 1.46 J/m², as the mean of its two sides.", "The remaining notes are on the crystal's structure and ground state.", "The crystal lies 59 meV per atom above another structure of this formula, one built by analogy with a form of MnGa, in space group P4/mmm."]}, "run_times": {"this_property": ["The learned potential PET-OMat, first guess at the structure, which DFT may not use (26 atoms): 8 s on 4 vCPUs (Intel Xeon).", "The learned potential PET-OMat, screening and relaxations of candidate slabs, 3 runs (at most 96 atoms): from 52 s (1 face) to 2.2 min (6 faces) on 16 vCPUs, summing to 4.3 min.", "r²SCAN relaxation in a fixed cell, 5 runs (spin-polarised, cell with vacuum): from 2.0 min (52 atoms, 25 k-points, 5 steps) to 8.8 min (78 atoms, 16 k-points, 6 steps) on 16 vCPUs (AMD EPYC), summing to 21 min.", "r²SCAN single point, 8 runs (spin-polarised): from 90 s (26 atoms, 490 k-points) to 5.2 min (78 atoms, 36 k-points, cell with vacuum) on 16 vCPUs, summing to 24 min.", "Together these used 13 vCPU-hours.", "These runs were for 5 cuts of its faces together."]}}